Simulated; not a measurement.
{"formula": "Rb3Tl3CoF8", "space_group": "R-3m", "property": "band gap", "method": {"name": "HSE06, without phonons or spin–orbit coupling, but for the values that name the coupling", "program": "dft", "known_error": "In our tests on 44 magnetic insulators of 3d metals, HSE06 missed the measured gap, mostly an edge of absorption, by 0.7 eV on average, and was usually too wide."}, "notes": ["The least direct gap is taken within one spin.", "Excitations within a partly filled d shell can absorb light far below this gap.", "That is with the moments along c, and is only an estimate, since a magnet's band edges may be other states in the two methods.", "Coordinates of k are in the reciprocal axes of the conventional cell.", "The remaining notes are on the crystal's structure and ground state.", "r²SCAN+U can choose the wrong magnetic order, or give one to a crystal that really has none."], "caution": "The crystal's structure or ground state is in some doubt; see the notes after the results.", "values": {"band_gap_eV": 3.69, "gap_type": "indirect", "valence_top_at": "zone-boundary point k = (0.5, 0, 0.5)", "conduction_bottom_at": "zone-boundary point k = (0, 0.5, 1)", "least_direct_gap_eV": 3.75, "least_direct_gap_at": "zone-boundary point k = (0.5, 0, 0.5)", "band_gap_with_spin_orbit_eV": 3.54, "sizes_of_the_largest_moments_within_atomic_spheres_μB": {"Co": 2.68}}, "structure": {"cell": {"a": 7.734, "c": 18.827}, "sites": [["Rb", "9d", 0.5, 0, 0.5], ["Tl", "9e", 0.5, 0, 0], ["Co", "3b", 0, 0, 0.5], ["F", "6c", 0, 0, 0.2503], ["F", "18h", 0.1275, 0.8725, 0.5639]], "relaxed_in": "r²SCAN+U (U = 2.3 eV on Co)", "starting_structure": "a calculated one from the Alexandria database"}, "ground_state": {"method": "r²SCAN+U", "program": "dft", "energy_above_hull_meV_per_atom": 71, "band_gap_eV": 3.0, "band_gap_with_spin_orbit_eV": 2.85, "magnetic_order": "ferromagnetic", "kind_of_order_is_decided_in_this_method": false}, "notes_on_the_results": {"notes": ["Both edges belong to the minority spin.", "The gap with spin–orbit coupling is HSE06's, less the 0.15 eV that the coupling takes from the gap in r²SCAN+U on this structure.", "The remaining notes are on the crystal's structure and ground state.", "The magnetic order is undecided, since the lowest states are too close to rank with confidence. The spins lie 7.7 Å or more apart and hardly couple, so they would be paramagnetic at all but the lowest temperatures.", "The gap depends on the order: in r²SCAN+U and on the same k-points, another state, with opposed spins and no net moment, has a gap that is 0.09 eV wider."]}, "run_times": {"this_property": ["HSE06 single point with band energies (15 atoms, 16 k-points, bands at 2 k-points, spin-polarised): 67 s on 16 vCPUs (Intel Xeon)."]}}